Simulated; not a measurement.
{"formula": "Fe3Sn2", "space_group": "R-3m", "property": "relaxed structure and ground state", "method": {"name": "rVV10", "program": "VASP 6.6.1", "in_general": "The crystal is relaxed with density functional theory in VASP, a plane-wave PAW code, using rVV10, a nonlocal van der Waals functional, with spin. DFT starts from a learned potential's guess (PET-MAD or PET-OMat) where that lies near the starting structure, and from the starting structure too where the guess goes far. A few collinear magnetic orders are tried wherever a moment survives, and the relaxation keeps the starting symmetry unless such an order lowers it. All this is at 0 K, for perfectly ordered crystals, without zero-point energy, spin–orbit coupling or a Hubbard U. VASP gives the energies, forces and stresses, and our own optimiser moves the atoms and the cell, with the stress corrected for the finite cutoff.", "caveats": ["This functional's exchange is a GGA's, which makes a magnetic insulator's gap far too narrow, or closes it. In our test rev-vdW-DF2 gave NiCl₂ 1.0 eV, where HSE06 gave 4.2."]}, "notes": ["This functional's exchange is a GGA's, which makes a magnetic insulator's gap far too narrow, or closes it. In our test rev-vdW-DF2 gave NiCl₂ 1.0 eV, where HSE06 gave 4.2."], "values": {"volume_Å3_per_atom": 16.5, "density_g_per_cm3": 8.15, "formation_energy_eV_per_atom": 0.057, "band_gap_eV": 0.0, "magnetic_order": "ferromagnetic", "net_spin_moment_μB_per_formula_unit": 6.08, "largest_atomic_spin_moment_μB": 2.13}, "structure": {"cell": {"a": 5.356, "c": 19.932}, "sites": [["Fe", "18h", 0.1595, 0.8405, 0.4473], ["Sn", "6c", 0, 0, 0.1053], ["Sn", "6c", 0, 0, 0.3306]], "relaxed_in": "rVV10", "starting_structure": "a calculated one from the Materials Project", "before_relaxation": {"space_group": "R-3m", "cell": {"a": 5.327, "c": 20.003}, "sites": [["Fe", "18h", 0.1595, 0.8405, 0.4469], ["Sn", "6c", 0, 0, 0.1046], ["Sn", "6c", 0, 0, 0.3303]]}}, "notes_on_the_results": {"notes": ["Relaxed Fe₃Sn₂: space group R-3m, 10 atoms in the primitive cell, 16.50 Å³ per atom, 8.15 g/cm³", "Neighbours: Fe has 6 Fe (2 at 2.56, 2 at 2.57 and 2 at 2.79 Å) and 5 Sn at 2.68 to 2.79 Å. Sn1 has 9 Fe (6 at 2.68 and 3 at 2.79 Å). Sn2 has 6 Fe (3 at 2.74 and 3 at 2.76 Å) and 3 Sn at 3.09 Å.", "Formation energy: 0.057 eV per atom, from ferromagnetic bcc Fe (space group Im-3m) and grey Sn (space group Fd-3m).", "Magnetism: ferromagnetic, with a net moment of 6.08 μB per formula unit (μ₀M = 0.859 T). The moments within atomic spheres, whose radii are about 0.4 of each atom's shortest bond and so grow with it, are Fe 2.13, Sn1 −0.08, Sn2 −0.06 μB.", "This is the lowest state found from 16 collinear starts. On the structure relaxed from parallel spins, rougher runs with fewer k-points give the states these energies in meV per Fe, by the share of Fe–Fe pairs that are opposed: parallel, 0; none at 2.57 Å, none at 2.79 Å and all at 4.54 Å, +17.0; none at 2.57 Å, 2/3 at 2.79 Å and 1/3 at 4.54 Å, +88; half at 2.57 Å, none at 2.79 Å and none at 4.54 Å, +120. With each relaxed and with the full k-points, the best other state lies 15.6 meV per Fe higher. The list leaves out further states, from +125 up.", "Band gap (rVV10): none, so it is a metal. The density of states at the Fermi level, averaged over about 0.1 eV, is 0.43 per eV per atom. Its spin polarisation is 45%, in favour of the majority spin."]}, "run_times": {"this_calculation": ["VASP, rVV10 single point, 13 runs (10 atoms): from 65 s (36 k-points, spin-polarised, light settings) to 15 min (196 k-points, spin-polarised, light settings) on 16 vCPUs, summing to 65 min.", "VASP, rVV10 single point, 8 runs (20 atoms, spin-polarised): from 7.5 min (98 k-points, light settings) to 19 min (100 k-points, light settings) on 32 vCPUs, summing to 92 min.", "The learned potential PET-OMat, finite-difference Hessian to precondition DFT's relaxation, 3 runs: from 8 s to 14 s (both of those: 10 atoms) on 4 vCPUs, summing to 36 s.", "VASP, rVV10 relaxation, 2 runs (10 atoms, 196 k-points, spin-polarised): 8.3 min (4 steps) and 31 min (5 steps) on 16 vCPUs.", "VASP, rVV10 relaxation (20 atoms, 100 k-points, spin-polarised, 3 steps): 33 min on 32 vCPUs (AMD EPYC).", "VASP, rVV10 single point with band energies (10 atoms, 338 k-points, bands at 90 k-points, spin-polarised): 10 min on 16 vCPUs (Intel Xeon).", "Together these used 98 vCPU-hours."]}}